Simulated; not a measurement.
{"formula": "Hg2Sb2O7", "space_group": "Fd-3m", "property": "infrared spectrum", "method": {"name": "r²SCAN, from the harmonic vibrations at Γ and the Born charges", "program": "dft", "known_error": "In our tests of r²SCAN on 200 measured infrared and Raman lines of 41 crystals, half of the frequencies were within 1.6% and nine in ten within 7%, soft ones worst, but no intensity was compared with a measurement."}, "notes": ["By symmetry, the optical modes are A1g + Eg + 4T2g, seen in Raman spectra alone; 7T1u, seen in infrared spectra alone; and 3A2u + 3Eu + 2T1g + 4T2u, seen in neither.", "Only a few kinds of bond are examined in naming a mode's motion, so it may also stretch others.", "The lines are at their harmonic, transverse frequencies. Stability away from Γ wasn't calculated. Intensities are areas, averaged over directions and for a mole of the formula as it's written. A relative one has the largest as 100, and is null where symmetry forbids the line. Only the main shares of the kinetic energy are given.", "The values leave out spin–orbit coupling.", "The remaining notes are on the crystal's structure and ground state.", "With spin–orbit coupling a gap in r²SCAN is usually too narrow, so it needn't be nearer the real one than the gap without."], "caution": "Some of these results are doubtful; see the notes after them.", "values": {"infrared_active_lines": 7, "strongest_line_cm-1": 687, "its_intensity_km_per_mol": 2947, "total_intensity_km_per_mol": 8215, "highest_polar_longitudinal_frequency_cm-1": 755, "lines": [{"frequency_cm-1": 64, "symmetry": "T2u", "relative_intensity": null, "raman_active": false, "kinetic_energy": "Hg 99%"}, {"frequency_cm-1": 73, "symmetry": "T1u", "relative_intensity": 1, "raman_active": false, "kinetic_energy": "Hg 66%, Sb 25%"}, {"frequency_cm-1": 77, "symmetry": "Eu", "relative_intensity": null, "raman_active": false, "kinetic_energy": "Hg 93%"}, {"frequency_cm-1": 95, "symmetry": "T1u", "relative_intensity": 3, "raman_active": false, "kinetic_energy": "Hg 73%, Sb 21%"}, {"frequency_cm-1": 150, "symmetry": "T2u", "relative_intensity": null, "raman_active": false, "kinetic_energy": "Sb 86%"}, {"frequency_cm-1": 157, "symmetry": "A2u", "relative_intensity": null, "raman_active": false, "kinetic_energy": "Hg 100%"}, {"frequency_cm-1": 198, "symmetry": "Eu", "relative_intensity": null, "raman_active": false, "kinetic_energy": "Sb 54%, O 39%"}, {"frequency_cm-1": 208, "symmetry": "T1g", "relative_intensity": null, "raman_active": false, "kinetic_energy": "O 100%"}, {"frequency_cm-1": 226, "symmetry": "T1u", "relative_intensity": 45, "raman_active": false, "kinetic_energy": "Sb 60%, O 38%"}, {"frequency_cm-1": 257, "symmetry": "T2u", "relative_intensity": null, "raman_active": false, "kinetic_energy": "O 92%"}, {"frequency_cm-1": 274, "symmetry": "T2g", "relative_intensity": null, "raman_active": true, "kinetic_energy": "O 100%"}, {"frequency_cm-1": 303, "symmetry": "T2g", "relative_intensity": null, "raman_active": true, "kinetic_energy": "O 100%"}, {"frequency_cm-1": 328, "symmetry": "A2u", "relative_intensity": null, "raman_active": false, "kinetic_energy": "Sb 99%"}, {"frequency_cm-1": 337, "symmetry": "Eg", "relative_intensity": null, "raman_active": true, "kinetic_energy": "O 100%"}, {"frequency_cm-1": 340, "symmetry": "T1u", "relative_intensity": 19, "raman_active": false, "kinetic_energy": "O 76%, Sb 23%"}, {"frequency_cm-1": 376, "symmetry": "T1u", "relative_intensity": 88, "raman_active": false, "kinetic_energy": "O 83%"}, {"frequency_cm-1": 432, "symmetry": "T1u", "relative_intensity": 21, "raman_active": false, "kinetic_energy": "O 80%, Sb 18%"}, {"frequency_cm-1": 437, "symmetry": "Eu", "relative_intensity": null, "raman_active": false, "kinetic_energy": "O 60%, Sb 40%"}, {"frequency_cm-1": 454, "symmetry": "T2g", "relative_intensity": null, "raman_active": true, "kinetic_energy": "O 100%"}, {"frequency_cm-1": 476, "symmetry": "A2u", "relative_intensity": null, "raman_active": false, "kinetic_energy": "O 99%"}, {"frequency_cm-1": 505, "symmetry": "A1g", "relative_intensity": null, "raman_active": true, "kinetic_energy": "O 100%"}, {"frequency_cm-1": 592, "symmetry": "T1g", "relative_intensity": null, "raman_active": false, "kinetic_energy": "O 100%", "motion": "stretches Sb–O"}, {"frequency_cm-1": 687, "symmetry": "T1u", "relative_intensity": 100, "raman_active": false, "kinetic_energy": "O 93%", "motion": "stretches Sb–O"}, {"frequency_cm-1": 739, "symmetry": "T2u", "relative_intensity": null, "raman_active": false, "kinetic_energy": "O 95%", "motion": "stretches Sb–O"}, {"frequency_cm-1": 810, "symmetry": "T2g", "relative_intensity": null, "raman_active": true, "kinetic_energy": "O 100%", "motion": "stretches Sb–O"}]}, "structure": {"origin_choice": 2, "cell": {"a": 10.397}, "sites": [["Hg", "16c", 0, 0, 0], ["Sb", "16d", 0.5, 0.5, 0.5], ["O", "8a", 0.125, 0.125, 0.125], ["O", "48f", 0.4301, 0.125, 0.125]], "relaxed_in": "r²SCAN", "starting_structure": "a calculated one from the Materials Project"}, "ground_state": {"method": "r²SCAN", "program": "dft", "energy_above_hull_meV_per_atom": 0, "magnetic_order": "none"}, "notes_on_the_results": {"notes": ["The second strongest line, at 376 cm⁻¹, is 88% as strong as the strongest, so a small error could make them change places.", "The Born charges, as means over directions and each element's atoms, are 2.62 for Hg, 5.14 for Sb and −2.21 for O. A line's dipole needn't follow from the mean Born charges, since their principal values run from −3.13 to −1.61 for O. A flat surface's strongest phonon polariton, at which the permittivity is −1, lies at 741 cm⁻¹.", "The remaining notes are on the crystal's structure and ground state.", "At its size, the gap in r²SCAN is typically 20 to 40% too narrow, by our tests, and can be under half the real one."]}, "run_times": {"this_property": ["r²SCAN DFPT Γ-point phonons, permittivity and Born charges with their ground state (22 atoms, 5×5×5 k-mesh, further k-points of its own for the field's response): 97 s on 16 vCPUs (AMD EPYC)."]}}